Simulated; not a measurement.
{"formula": "BaTa2O6", "space_group": "Pmma", "property": "Bader charges", "method": {"name": "r²SCAN, with Bader's analysis of the density", "program": "our DFT code", "known_error": "In our tests on over 100 crystals, our DFT code's and VASP's mean charges of an element differed by 0.01 e in the median, and by about 0.3 e at most, in perchlorates, where our DFT code's match a calculation with all the electrons."}, "notes": ["Sites are numbered by element in the order of the structure's list, and are given only where an element's atoms differ by 0.05 e or more.", "A Bader charge is not an oxidation state: in a salt it's usually smaller, and in an alloy it also counts how the atoms share the space.", "Our own script averages the atoms' charges, and gives any maximum of the density on a bond between two like atoms of a non-metal or metalloid to those atoms.", "The values leave out spin–orbit coupling.", "The remaining notes are on the crystal's structure and ground state.", "In a wide-gap oxide of Ti, V, Nb, Ta, Mo or W, the gap in r²SCAN is typically 0 to 15% below the measured edge of absorption, by our tests."], "structure": {"cell": {"a": 10.467, "b": 3.922, "c": 6.194}, "sites": [["Ba", "2e", 0.25, 0, 0.1848], ["Ta", "4j", 0.0759, 0.5, 0.7151], ["O", "2b", 0, 0.5, 0], ["O", "2f", 0.25, 0.5, 0.8377], ["O", "4i", 0.0815, 0, 0.7205], ["O", "4j", 0.1083, 0.5, 0.3975]], "relaxed_in": "r²SCAN", "starting_structure": "a calculated one from the Open Quantum Materials Database"}, "values": {"mean_charges_e": {"Ba": 1.69, "Ta": 3.05, "O": -1.3}, "charges_of_unlike_sites_e": {"O1": -1.28, "O2": -1.31, "O3": -1.27, "O4": -1.32}, "mean_basin_volumes_Å3": {"Ba": 24.8, "Ta": 8.9, "O": 14.1}}, "ground_state": {"method": "r²SCAN", "program": "our DFT code", "energy_above_hull_meV_per_atom": 24, "magnetic_order": "none"}, "notes_on_the_results": {"notes": ["The remaining notes are on the crystal's structure and ground state.", "The crystal lies 24 meV per atom above another structure of this formula, one built by analogy with a form of BaNb₂O₆, in space group Pbam."]}, "run_times": {"this_property": ["Our DFT code, r²SCAN single point with Bader charges (18 atoms, 144 k-points): 27 s on 4 vCPUs (AMD EPYC)."]}}